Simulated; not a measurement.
{"formula": "K2EuSiSe5", "space_group": "P2_1/c", "property": "the gap in a hybrid made for molecules, with unscreened exchange at long range", "method": {"name": "a long-range corrected hybrid, starting from the crystal as relaxed in r²SCAN+rVV10", "program": "our DFT code", "settings": {"hybrid": "CAM-B3LYP"}, "run_in": "CAM-B3LYP", "as_run": ["Our DFT code calculated the crystal as relaxed in r²SCAN+rVV10, with no atom moved and in its magnetic order, in CAM-B3LYP, which has 19% exact exchange at short range and 65% at long range, with parameters fitted to molecules."], "in_general": "CAM-B3LYP (Yanai et al., 2004) and LC-ωPBE (Vydrov and Scuseria, 2006) lack a crystal's screening. Spin–orbit coupling and zero-point motion are left out. Allowing for those, in our tests CAM-B3LYP's gaps were 1 to 3 eV too wide in semiconductors and main-group oxides, and LC-ωPBE's 4 to 5, reaching 5 and 7 with partly filled d shells. CAM-B3LYP was within about 1 eV in alkali halides and alkaline-earth fluorides. Our DFT code gives the levels and the moments. Our own scripts find the band edges, taking levels between the k-mesh's points from a like hybrid of shorter range.", "caveats": ["With divalent europium a hybrid's gap can depend on the code. In HSE06, on the same structures of 18 such crystals, VASP's gap was 6 to about 75% narrower than that of our DFT code, with a median of 13%. The difference was mostly about 0.2 eV, so it matters most in narrow gaps. Our DFT code is probably nearer to HSE06's own result, since its all-electron and PAW gaps agreed within 3% in three such crystals, though no independent code has confirmed that."]}, "notes": ["Our DFT code calculated the crystal as relaxed in r²SCAN+rVV10, with no atom moved and in its magnetic order, in CAM-B3LYP, which has 19% exact exchange at short range and 65% at long range, with parameters fitted to molecules."], "structure": {"cell": {"a": 11.621, "b": 9.776, "c": 8.822, "beta": 91.28}, "sites": [["K", "4e", 0.0535, 0.1985, 0.0364], ["K", "4e", 0.196, 0.5555, 0.8681], ["Eu", "4e", 0.4855, 0.2308, 0.1004], ["Si", "4e", 0.2525, 0.02, 0.792], ["Se", "4e", 0.0739, 0.5141, 0.1941], ["Se", "4e", 0.2466, 0.6293, 0.496], ["Se", "4e", 0.2868, 0.2406, 0.8531], ["Se", "4e", 0.3997, 0.5393, 0.1376], ["Se", "4e", 0.4151, 0.5629, 0.6652]], "relaxed_in": "r²SCAN+rVV10", "starting_structure": "a measured one from the Crystallography Open Database"}, "values": {"band_gap_by_CAM-B3LYP_in_eV": 4.97}, "notes_on_the_results": {"notes": ["Band gap (CAM-B3LYP): 4.97 eV, indirect, from the zone-boundary point k = (0, 0.5, 0) to a point near k = (0.3, 0, 0.25). Both edges belong to the majority spin. The least direct gap within one spin is 4.99 eV, at a point near k = (0.3, 0, 0.25). r²SCAN+rVV10's own gap is 0.43 eV, and direct. Here k is in the reciprocal axes of the conventional cell. With divalent europium this gap depends on the code: VASP's is usually narrower than our DFT code's.", "Moments in CAM-B3LYP: Eu 6.91 (6.83 before) μB, with a net moment of 7.00 μB per formula unit."]}, "run_times": {"this_calculation": ["Our DFT code, CAM-B3LYP single point (36 atoms, 4 k-points, spin-polarised): 13 min on 32 vCPUs (AMD EPYC).", "Our DFT code, double-range-separated hybrid single point with band energies (36 atoms, 4 k-points, bands at 7 k-points, spin-polarised): 15 min on 32 vCPUs (AMD EPYC).", "Together these used 15 vCPU-hours."]}}